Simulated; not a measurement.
{"conductor": "CoSi (B20)", "space_group": "P2_13 (198)", "shape": "a free-standing wire along [100]", "atoms_in_the_bare_cut's_repeat": "Co3Si3", "nominal_diameter_nm_at_r²SCAN's_lattice": 0.43, "series": ["The wires of CoSi (B20) along [100]"], "about": "The ballistic conductance counts the channels that are open along the current, with the atoms at rest. It's the most that this perfect periodic structure could pass, with ideal contacts, and isn't a resistivity: a real line conducts far less once it's longer than a mean free path, and roughness can scatter its surface's states most.", "method": "Plane-wave PAW DFT in VASP, in r²SCAN, PBEsol and RPBE, at 450 eV, with the datasets Si and Co, about 11 Å of vacuum and no dipole correction. The structure is r²SCAN's, and in PBEsol and RPBE it's scaled evenly to that method's own bulk volume, without being relaxed again. The self-consistent run, which gives the work function, has a Gaussian smearing of 0.06 eV, and k-points that span 60 Å or more. In its fixed potential we took the bands and their slopes at 78 k-points in r²SCAN, on a mesh that is 6 times as fine near the Fermi level. Our own script then continued each level linearly across its cell of that mesh, found the chemical potential at 300 K, and averaged the number of open channels over the electrons' energies. The bulk's values are calculated likewise, along the same direction. The nominal diameter and cross-section are those of a cylinder that holds the conductor's atoms at the bulk's mean volume for an atom. The excess energy is at 0 K, over as much of the bulk crystal as its atoms make. 1 fΩ m² is 10⁻¹⁵ Ω m², and one quantum is 77.5 µS.", "structure_found_by": "Of the round cuts of about this diameter through the crystal, we took the one that breaks the fewest bonds for its girth and keeps near the formula, by a count of bonds and not by DFT. It keeps r²SCAN's bulk lattice along its axis, in the shortest repeat. PBEsol relaxed all its atoms, both as cut and from a shaken start with no symmetry. The shaken one ended no lower, to within 4 meV, so r²SCAN then relaxed the other. Longer repeats and other packings weren't searched, so it needn't be the lowest form, and a real wire might reconstruct or break up. r²SCAN's relaxation has 0.1 eV of smearing, and k-points that span 40 Å or more. With those it also tried a start with parallel moments and one with mixed signs. The cell is 0.233 eV lower with moments, so it was relaxed again with them, and the other methods start from those. Each method's final run also started from larger moments, whose state is taken, with no further relaxation, if it's over 3 meV lower. r²SCAN was also searched again with its final run's settings, from parallel and mixed moments, and the lowest settled state is taken if it's over 3 meV lower, in that method alone and with no further relaxation. Another magnetic order may be lower still.", "tests": "Our sums gave free electrons' exact conductance within 1% in one, two and three dimensions, but they can miscount at a node or a small gap, usually upwards, unless the mesh there is very fine. Several metals' bulk conductances are within about 1% of those that a second code, our DFT code, gave by another method, and CoSi's and CuAl2's within 3%. A finer mesh moved most tested bulks' by at most about 1%. In six wires, of Cu, Ru, Mo, NiAl, CoSi and NbAs, a cutoff of 600 eV, 5 Å more vacuum or denser k-points in the self-consistent run moved r²SCAN's conductance by at most 1.3%, its excess energy by 0.2% and its work function by 0.09 eV (2%). Two other settings matter more. ", "lab_check": "The conductance hasn't been checked against measurements. The work functions missed our check, on 24 clean faces of ten elements, in films of 1.5 nm or more, against Derry, Kern and Worth's recommended values (as arXiv:1902.07811 quotes them). On average r²SCAN's were 0.28 eV (5.9%) off, PBEsol's 0.20 eV (4.2%) and RPBE's 0.41 eV (8.7%), mostly too low, where our mark was 5%. Their changes between faces were 38 to 43% off, against a mark of 35%, though about 89% had the right sign.", "doubts": ["Some of these results are doubtful; see the notes after them."], "results": {"r²SCAN": {"ballistic_conductance_along": {"[100]": {"in_quanta_of_2e2_over_h": 1.72, "per_area_of_the_cross_section_per_fOhm_m2": 0.923, "the_bulk's_per_fOhm_m2": 0.0657, "over_the_bulk's": 14.1, "quanta_with_the_chemical_potential_shifted_by_eV": {"-0.2": 1.96, "-0.1": 1.99, "+0.1": 1.05, "+0.2": 0.999}, "percent_in_the_up_spin": 71, "conductivity_over_the_bulk's_if_all_states_had_one_lifetime": 38.8}}, "density_of_states_at_the_chemical_potential_per_eV_and_atom_of_the_conductor": 0.426, "the_bulk's_density_of_states": 0.141, "work_function_eV": 4.68, "excess_energy_eV_per_atom": 1.438, "excess_energy_per_nominal_surface_J_m2": 2.34, "moments_in_the_atoms'_spheres_muB": {"least": -1.31, "most": 1.48, "sum": 1.49}}, "PBEsol": {"lengths_scaled_by": 1.0007, "ballistic_conductance_along": {"[100]": {"in_quanta_of_2e2_over_h": 1.78, "per_area_of_the_cross_section_per_fOhm_m2": 0.956, "the_bulk's_per_fOhm_m2": 0.0757, "over_the_bulk's": 12.6, "quanta_with_the_chemical_potential_shifted_by_eV": {"-0.2": 1.53, "-0.1": 1.4, "+0.1": 2.5, "+0.2": 3.01}, "percent_in_the_up_spin": 57, "conductivity_over_the_bulk's_if_all_states_had_one_lifetime": 25.0}}, "density_of_states_at_the_chemical_potential_per_eV_and_atom_of_the_conductor": 0.911, "the_bulk's_density_of_states": 0.159, "work_function_eV": 4.69, "excess_energy_eV_per_atom": 1.647, "excess_energy_per_nominal_surface_J_m2": 2.68, "moments_in_the_atoms'_spheres_muB": {"least": -0.63, "most": 0.61, "sum": 0.28}}, "RPBE": {"lengths_scaled_by": 1.0161, "ballistic_conductance_along": {"[100]": {"in_quanta_of_2e2_over_h": 2.23, "per_area_of_the_cross_section_per_fOhm_m2": 1.16, "the_bulk's_per_fOhm_m2": 0.0754, "over_the_bulk's": 15.4, "quanta_with_the_chemical_potential_shifted_by_eV": {"-0.2": 1.62, "-0.1": 1.99, "+0.1": 2.22, "+0.2": 2.77}, "percent_in_the_up_spin": 67, "conductivity_over_the_bulk's_if_all_states_had_one_lifetime": 39.5}}, "density_of_states_at_the_chemical_potential_per_eV_and_atom_of_the_conductor": 1.05, "the_bulk's_density_of_states": 0.172, "work_function_eV": 4.51, "excess_energy_eV_per_atom": 1.276, "excess_energy_per_nominal_surface_J_m2": 2.01, "moments_in_the_atoms'_spheres_muB": {"least": -0.89, "most": 1.03, "sum": 0.95}}, "PBEsol+SOC": {"no_result": "It's magnetic in PBEsol, and we added spin–orbit coupling only where there are no moments."}}, "agreement_on_the_conductance_per_area": {"[100]": {"range_across_methods_as_percent_of_their_mean": 23, "it_is": "above the bulk's in every method"}}, "inside_the_wire": {"about": "In r²SCAN. The shares of the conductance along [100] weigh each state by its projections on the atoms' spheres, which favour d orbitals.", "a_bond_joins_atoms_of_the_ideal_cut_within_A": 2.75, "percent_of_the_bulk's_bonds_lost": 56, "mean_change_in_a_bond's_length_percent": -3.5, "widest_distance_across_between_nuclei_A": 2.8, "percent_of_atoms_that_lost_a_bond": 100, "percent_of_the_conductance_on_those": 100}, "structure_in_r²SCAN": {"repeat_A": [[4.3833, 0.0, 0.0]], "currents'_directions": {"[100]": [1.0, 0.0, 0.0]}, "atoms_A": [["Co", 0.508, 3.961, 7.489], ["Si", 3.875, 2.625, 5.891], ["Co", 2.859, 4.726, 5.974], ["Si", 2.683, 3.529, 7.878], ["Co", 1.672, 2.588, 5.82], ["Si", 0.685, 4.771, 5.4]], "their_moments_muB": [1.31, -0.02, -1.31, -0.03, 1.47, 0.04]}, "notes_on_the_results": {"doubts": ["An atom moved by 0.6 Å from the ideal cut, so this has partly rebuilt itself, and may no longer have the named faces or the crystal's packing.", "It has moments in r²SCAN, unlike the bulk in these runs. r²SCAN tends to overestimate a metal's moments, so they may be too large or spurious.", "The methods differ by over half on the largest moment, which is part of their spread."]}, "run_times": ["r²SCAN relaxation of a bulk crystal, in VASP, 2 runs (8 atoms): 38 to 70 s each on 16 vCPUs (AMD EPYC).", "r²SCAN bands of a bulk crystal, in VASP (8 atoms): 986 s on 32 vCPUs (Intel Xeon).", "PBEsol relaxation of a bulk crystal, in VASP, 2 runs (8 atoms): 15 to 37 s each on 16 vCPUs (AMD EPYC).", "PBEsol bands of a bulk crystal, in VASP (8 atoms): 560 s on 32 vCPUs (AMD EPYC).", "RPBE relaxation of a bulk crystal, in VASP, 2 runs (8 atoms): 25 to 71 s each on 16 vCPUs (AMD EPYC).", "RPBE bands of a bulk crystal, in VASP (8 atoms): 476 s on 32 vCPUs (Intel Xeon).", "PBEsol bands with spin–orbit coupling of a bulk crystal, in VASP (8 atoms): 2,521 s on 32 vCPUs (AMD EPYC).", "PBEsol relaxation of a wire, in VASP, 2 runs (6 atoms): 138 to 155 s each on 16 vCPUs (AMD EPYC).", "r²SCAN relaxation of a wire, in VASP, 2 runs (6 atoms): 75 to 111 s each on 16 vCPUs (Intel Xeon).", "r²SCAN single point of a wire, in VASP, 5 runs (6 atoms): 187 to 359 s each on 16 vCPUs (AMD EPYC, Intel Xeon).", "r²SCAN relaxation of a wire, in VASP, which ended unfinished, 3 runs (6 atoms): 290 to 942 s each on 16 vCPUs (AMD EPYC).", "r²SCAN bands of a wire, in VASP (6 atoms): 945 s on 16 vCPUs (AMD EPYC).", "r²SCAN single point of a bulk crystal, in VASP (8 atoms): 192 s on 16 vCPUs (Intel Xeon).", "PBEsol bands of a wire, in VASP (6 atoms): 423 s on 16 vCPUs (Intel Xeon).", "PBEsol single point of a wire, in VASP (6 atoms): 55 s on 16 vCPUs (AMD EPYC).", "PBEsol single point of a bulk crystal, in VASP (8 atoms): 64 s on 16 vCPUs (AMD EPYC).", "RPBE bands of a wire, in VASP (6 atoms): 420 s on 16 vCPUs (Intel Xeon).", "RPBE single point of a wire, in VASP (6 atoms): 135 s on 16 vCPUs (AMD EPYC).", "RPBE single point of a bulk crystal, in VASP (8 atoms): 96 s on 16 vCPUs (AMD EPYC)."]}